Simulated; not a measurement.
{"subject": "Diffusion of one Nb adatom on bare monoclinic HfO₂(-111)", "series": ["Adatoms on bare monoclinic HfO₂(-111), in which the adatom changes", "Nb adatoms on bare faces of compounds and semiconductors, in which the substrate changes"], "substrate": "The cell has Hf₃₆O₇₂ and one adatom, in 11.87 × 12.09 Å at 114°, and is 24.3 Å high. The slab was cut from the bulk crystal, with 3 trilayers, of which the lowest is held. Its back is bare. Its lattice constants are r²SCAN+rVV10's. The clean slab was relaxed in each semilocal method, also from one random shake, which found nothing lower by over 0.02 eV.", "method": {"r²SCAN+rVV10": "Plane-wave PAW in the DFT code, with a cutoff of 570 eV (the middle of a smooth one), 2 × 2 k-points centred on Γ, Gaussian smearing of 0.01 eV extrapolated to zero, and a dipole correction. Spin is collinear, with a free moment. Each site and saddle is converged to 0.03 eV/Å on DFT's own forces, and each saddle's DFT curvature along its path is negative or nearly zero, unless a doubt says otherwise. Forces had an SCF tolerance of 1e-6 eV an atom, which is looser than the default. Each energy had the default, and the program's search for lower electronic states.", "rev-vdW-DF2": "Converged in the same way in the same cell, with a cutoff of 510 eV. Its points began at r²SCAN+rVV10's, and it had no search of its own for other sites or paths.", "PBEsol": "Converged in the same way in the same cell, with a cutoff of 510 eV. Its points began at r²SCAN+rVV10's, and it had no search of its own for other sites or paths.", "HSE06+D3(BJ)": "Single points on r²SCAN+rVV10's structures, at 510 eV, with the search for lower electronic states. D3 has its published weights, under which its coefficients can jump along a path, so the barriers are HSE06's without it. Only each route's highest saddle was repeated.", "search": "The learned potential PET-MAD-S v1.6.0 and then PET-OMat-S v1.0.0, corrected to this case's 390 r²SCAN+rVV10 points, proposed the structures. From 31 unlike places it found 26 sites and traced 46 paths between sites. Exchange with the surface's atoms isn't covered. Every energy here is DFT's, but which sites a saddle joins, and the stability of each point in other directions, rest on that corrected potential. Its last rounds also let routes stop at minima beneath the surface that lie above the lowest site, and those then count among its sites.", "left_out": "The energies have no zero-point or thermal part, and no spin–orbit coupling. The cell is neutral, and the surface has no defects but those named."}, "known_errors": ["Against 87 measured barriers on flat faces, mostly of metals, r²SCAN+rVV10's median error is 26% (0.08 eV), more often too high than too low, which misses our mark of 20%. Between cases that share an adatom or a substrate and differ by over 0.1 eV, it has the right order in 169 of 186 pairs, with a mean error of 47% of the mean difference. The measurements have errors too, and those of different laboratories sometimes differ severalfold. Only 9 of them aren't on metals (Ge(001), Si(001), TiO2(110), graphene), and there the median error is 31% (0.09 eV), or 26% in PBEsol.", "Against 26 measured adsorption energies of metal atoms, nearly all on metals, r²SCAN+rVV10's median error is 26% (0.53 eV; always guessing the measured median gives 15%), and it binds too strongly in 21. That misses our mark of 10%.", "A harder search from other starts, begun on another potential, was made for 19 random cases of this sort (4 slower ones, on the less symmetric faces above all, had not ended, and may do worse). It changed 1 of 18 barriers by over 0.03 eV (+0.12 eV), and 3 more had a value in only one of the searches. Rearranged structures are only met by chance, and it met one over 0.1 eV below the usual search's lowest in 4 of those cases. In one its lowest site was 0.1 eV (3%) lower.", "Thicker or wider slabs of this sort weren't tried with an adatom."], "meanings": "An adsorption energy is from the clean slab and the free atom, and is negative where the atom binds. A barrier for hopping is the highest saddle on the lowest route that was found from the adatom's lowest site to a copy of it, less that site's energy. A structure counts as rearranged, and not as a site, if an atom of the slab has left its place, or if the adatom lies over 2 Å below where it would touch the slab from above (by covalent radii).", "doubts": ["Some of these results are doubtful; see the notes after them."], "energies_eV": {"barrier for hopping, in the easiest direction": {"r²SCAN+rVV10": 1.067, "HSE06": 1.081}, "adsorption energy": {"r²SCAN+rVV10": -2.921, "HSE06+D3(BJ)": -2.974}, "adsorption energy in the rearranged structure": {"r²SCAN+rVV10": -3.664}}, "not_found": ["rev-vdW-DF2 lacks a value where a point relaxed away to another place.", "PBEsol lacks a value where a point relaxed away to another place.", "The barrier for hopping in any other direction isn't given in r²SCAN+rVV10, as an earlier round of the search had converged a lower route, and which is right wasn't settled.", "The barrier for hopping in any other direction isn't given in HSE06, as an earlier round of the search had converged a lower route, and which is right wasn't settled."], "agreement_between_methods": ["The barrier for hopping spans 0.014 eV among these 2 methods, or 1% of their mean size.", "The adsorption energy spans 0.053 eV among these 2 methods, or 2% of their mean size.", "They agree on the sign of each energy that more than one of them gives."], "routes_in_r²SCAN+rVV10": {"barrier for hopping, in the easiest direction": "On the corrected potential the route has 10 moves, of 1.4, 0.4, 2.2, 0.8, 0.5, 0.9, 0.4, 0.6, 1.4 and 2.1 Å, and advances by (-6.3, -3.7) Å."}, "sites_and_saddles_in_r²SCAN+rVV10": {"lowest site": {"nearest_neighbours_A": "1 O at 2.03, 1 O at 2.05, 1 Hf at 2.74, 1 O at 3.03, 1 Hf at 3.17", "height_over_the_clean_slab's_outermost_atom_A": 0.92, "most_displaced_atom_of_the_slab": "O, by 0.75 Å", "adatom's_Bader_charge_e": 0.66, "adatom's_Hirshfeld_moment_muB": 2.42, "cell's_moment_muB": 3.0, "highest_filled_and_lowest_empty_level_at_the_sampled_k_points_from_the_vacuum_eV": {"r²SCAN+rVV10": [-3.47, -2.45], "HSE06+D3(BJ)": [-3.77, -2.1]}, "atoms_around_the_adatom_A": "Nb 0.00 0.00 0.00; O 1.63 0.82 -0.88; O -1.59 -0.71 -1.07; Hf 0.07 1.98 -1.90; O 1.40 -1.67 -2.11; Hf -0.64 -2.36 -2.01; Hf 2.65 -0.05 -2.42; O 1.00 0.92 -3.40; Hf -3.07 0.15 -2.27; O -1.76 1.66 -2.97; O -1.10 3.69 -1.44; O 1.40 3.51 -1.64"}, "saddle of the hop in the easiest direction": {"energy_over_the_lowest_site_eV": 1.067, "nearest_neighbours_A": "1 O at 2.21, 1 Hf at 2.97, 1 O at 3.09, 1 Hf at 3.10", "height_over_the_clean_slab's_outermost_atom_A": 1.11, "most_displaced_atom_of_the_slab": "O, by 0.12 Å", "adatom's_Bader_charge_e": 0.36, "adatom's_Hirshfeld_moment_muB": 3.94, "cell's_moment_muB": 5.0, "highest_filled_and_lowest_empty_level_at_the_sampled_k_points_from_the_vacuum_eV": {"r²SCAN+rVV10": [-3.56, -2.35], "HSE06+D3(BJ)": [-3.87, -2.2]}, "adatom's_rough_share_of_the_motion_along_the_path": 0.93, "atoms_around_the_adatom_A": "Nb 0.00 0.00 0.00; O 1.18 0.95 -1.61; Hf -0.75 1.35 -2.53; O -2.35 -1.68 -1.09; Hf 1.77 -1.17 -2.26; O -0.28 -0.66 -3.06; O 0.54 -2.72 -1.55; O -2.69 0.80 -2.17; Hf -1.31 -2.56 -2.55; Hf 2.36 2.83 -2.00"}, "saddle of the hop in another direction, whose barrier isn't given": {"nearest_neighbours_A": "1 O at 2.12, 1 O at 2.41, 1 Hf at 2.71, 1 Hf at 2.97", "height_over_the_clean_slab's_outermost_atom_A": 0.82, "most_displaced_atom_of_the_slab": "O, by 0.33 Å", "adatom's_Bader_charge_e": 0.5, "adatom's_Hirshfeld_moment_muB": 2.45, "cell's_moment_muB": 3.0, "highest_filled_and_lowest_empty_level_at_the_sampled_k_points_from_the_vacuum_eV": {"r²SCAN+rVV10": [-3.9, -2.69], "HSE06+D3(BJ)": [-3.98, -2.23]}, "adatom's_rough_share_of_the_motion_along_the_path": 0.82, "atoms_around_the_adatom_A": "Nb 0.00 0.00 0.00; O -0.55 -0.52 -1.98; O 0.29 1.74 -1.64; Hf 1.56 -0.01 -2.22; Hf -1.79 1.30 -1.98; O -0.25 -2.89 -0.77; O -2.94 -0.28 -1.30; Hf -1.84 -2.18 -1.76; O 3.46 -0.42 -1.48; O 1.85 -1.99 -2.76"}, "rearranged structure": {"energy_over_the_lowest_site_eV": -0.743, "nearest_neighbours_A": "1 O at 1.89, 1 O at 2.04, 1 Hf at 2.73, 1 Hf at 3.04, 1 O at 3.26, 1 Hf at 3.27", "height_over_the_clean_slab's_outermost_atom_A": 0.74, "most_displaced_atom_of_the_slab": "O, by 1.72 Å, with its neighbours 1 Nb at 1.89, 1 Hf at 2.00 Å", "adatom's_Bader_charge_e": 0.69, "adatom's_Hirshfeld_moment_muB": 0.67, "cell's_moment_muB": 1.0, "highest_filled_and_lowest_empty_level_at_the_sampled_k_points_from_the_vacuum_eV": {"r²SCAN+rVV10": [-4.12, -3.09]}, "atoms_around_the_adatom_A": "Nb 0.00 0.00 0.00; O -1.89 0.12 -0.10; O 1.79 0.67 -0.71; Hf 0.50 1.97 -1.83; Hf -0.04 -2.39 -1.88; O 1.96 -1.71 -1.96; Hf -2.61 0.25 -1.95; O -1.33 1.74 -2.83; O -2.03 -1.70 -2.58; O 1.54 1.00 -3.27; Hf 3.11 -0.03 -2.23; O -0.62 3.70 -1.27"}}, "clean_surface": {"band_edges_on_a_Γ_centred_2x2_mesh_from_the_vacuum_eV": {"r²SCAN+rVV10": [-6.84, -2.36], "HSE06+D3(BJ)": [-7.53, -1.91]}, "the_same_at_the_k_points_of_the_adatom's_runs,_which_can_miss_the_edges": {"r²SCAN+rVV10": [-6.84, -2.36], "HSE06+D3(BJ)": [-7.53, -1.91]}}, "free_atom": {"moment_muB": {"r²SCAN+rVV10": 5.0, "rev-vdW-DF2": 5.0, "PBEsol": 5.0, "HSE06+D3(BJ)": 5.0}, "has_fractional_occupations_in": ["rev-vdW-DF2", "PBEsol"]}, "notes_on_the_results": {"doubts": ["The search in r²SCAN+rVV10 ended with a site or path that DFT hadn't converged and that might change a barrier.", "In r²SCAN+rVV10 the routes are those of an earlier round of the search. The last round's corrected potential lost one of them, or put its site or top at a point that DFT hadn't converged, within 0.1 eV.", "r²SCAN+rVV10 converged on a lower minimum than the one given, which the search's last paths don't include, so it may have missed a lower site.", "The search met a structure in which the atom has gone beneath the surface, or displaced or reacted with its atoms, and which is 0.74 eV lower in r²SCAN+rVV10. So any barriers are those of a metastable adatom, and the barrier to that structure, which wasn't calculated, may be lower.", "In r²SCAN+rVV10 a path between sites that is lower than the hop leads down into a rearranged structure, on the corrected potential. It wasn't counted as a hop, so the atom may well sink or react before it hops, and no rates are given.", "In r²SCAN+rVV10, rev-vdW-DF2, PBEsol and HSE06+D3(BJ) the spin differs between a site and its saddle. The barrier assumes that it changes freely, and a crossing of the two states elsewhere on the path could lie higher.", "In rev-vdW-DF2 and PBEsol the spin differs between a site and its saddle. The barrier assumes that it changes freely, and a crossing of the two states elsewhere on the path could lie higher.", "The methods give the adatom unlike spins at its lowest site, with 2.4 μB in r²SCAN+rVV10, 0.7 μB in rev-vdW-DF2, 0.7 μB in PBEsol and 2.5 μB in HSE06+D3(BJ)."]}, "run_times": ["r²SCAN+rVV10 relaxation of a clean slab (108 atoms): 314 s on 16 vCPUs (AMD EPYC).", "search for sites and paths on the learned potential PET-MAD-S v1.6.0 (109 atoms): 3,077 s on 16 vCPUs (AMD EPYC).", "r²SCAN+rVV10 single points that steer the search in the DFT code, 22 runs (109 atoms): 496 to 2,519 s each on 16 vCPUs (AMD EPYC, Intel Xeon, Intel Xeon 6975P-C).", "search for sites and paths on the learned potential PET-OMat-S v1.0.0, corrected to the DFT points so far, 20 runs (109 atoms): 1,760 to 9,814 s each on 16 vCPUs (AMD EPYC, Intel Xeon).", "r²SCAN+rVV10 single points that steer the search in the DFT code, 29 runs (109 atoms): 19 to 47 s each on one H100.", "r²SCAN+rVV10 points that settle a minimum, and its search for lower states, in the DFT code, 5 runs (109 atoms): 72 to 283 s each on one H100.", "r²SCAN+rVV10 points that settle a saddle, and its search for lower states, in the DFT code, 34 runs (109 atoms): 59 to 529 s each on one H100.", "r²SCAN+rVV10 single point of a clean slab, with the search for lower states, in the DFT code (108 atoms): 227 s on 16 vCPUs (AMD EPYC).", "r²SCAN+rVV10 states of a free atom in the DFT code (1 atoms): 95 s on 8 vCPUs (AMD EPYC).", "r²SCAN+rVV10 single point of a clean slab, for its band edges, in the DFT code (108 atoms): 9 s on one H200.", "r²SCAN+rVV10 single points for the adatom's vibrations in the DFT code, 3 runs (109 atoms): 47 to 51 s each on one H100.", "rev-vdW-DF2 relaxation of a clean slab, 2 runs (108 atoms): 100 to 185 s each on 16 vCPUs (AMD EPYC, Intel Xeon 6975P-C).", "rev-vdW-DF2 single point of a clean slab, with the search for lower states, in the DFT code (108 atoms): 292 s on 16 vCPUs (Intel Xeon).", "rev-vdW-DF2 states of a free atom in the DFT code (1 atoms): 48 s on 8 vCPUs (AMD EPYC).", "rev-vdW-DF2 points that settle a minimum, and its search for lower states, in the DFT code (109 atoms): 96 s on one H100.", "rev-vdW-DF2 points that settle a saddle, and its search for lower states, in the DFT code, 2 runs (109 atoms): 51 to 70 s each on one H100.", "PBEsol relaxation of a clean slab, 2 runs (108 atoms): 100 to 491 s each on 16 vCPUs (Intel Xeon, Intel Xeon 6975P-C).", "PBEsol single point of a clean slab, with the search for lower states, in the DFT code (108 atoms): 836 s on 16 vCPUs (Intel Xeon).", "PBEsol states of a free atom in the DFT code (1 atoms): 17 s on 8 vCPUs (AMD EPYC).", "PBEsol points that settle a minimum, and its search for lower states, in the DFT code (109 atoms): 71 s on one H100.", "PBEsol points that settle a saddle, and its search for lower states, in the DFT code, 2 runs (109 atoms): 57 to 71 s each on one H100.", "HSE06+D3(BJ) single point of a clean slab, with the search for lower states, in the DFT code (108 atoms): 1,748 s on 32 vCPUs (AMD EPYC).", "HSE06+D3(BJ) states of a free atom in the DFT code (1 atoms): 251 s on 8 vCPUs (AMD EPYC).", "HSE06+D3(BJ) single point of a clean slab, for its band edges, in the DFT code (108 atoms): 179 s on 32 vCPUs (AMD EPYC).", "HSE06+D3(BJ) single points, with the search for lower states, in the DFT code (109 atoms): 367 s on one H100."]}